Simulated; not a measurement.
{"formula": "FeS2", "space_group": "Pnnm", "property": "surface energy and band edges", "of": {"face": "(1 0 0)", "termination": "S, with Fe at 1.33 Å beneath it as cut"}, "method": {"name": "r²SCAN on a slab, with HSE06 for the band edges that are marked so", "program": "dft", "known_error": "In our tests on ten faces, ionisation energies were on average 0.4 eV off in HSE06 and 0.8 in r²SCAN, and up to 1.1 and 1.7 too low (MgO), and seven faces' affinities 0.3 and 0.4 eV off on average, and up to 0.9 and 1.2; the surface energy is untested."}, "notes": ["The slab has no spin, so any moment that Fe would take up at the face is left out.", "The band edges given are the crystal's own.", "Broken S–S bonds may be left dangling, and a face that rebonds can have a far lower energy and other band edges.", "The surface stress is rough: in our test on one face of a metal, it went from 0.8 to 1.9 N/m with the mesh and the thickness.", "The cut isn't flat, but goes round some atoms.", "The cut breaks 11.0 Fe–S (2.23 Å) and 11.0 S–S (2.22 Å) bonds per nm², for the two new faces together.", "The slab is bare and stoichiometric. A learned potential (PET-OMat) chose its cut and starting positions, from which r²SCAN relaxed it, with its middle held. A reconstruction may have been missed.", "The remaining notes are on the crystal's structure and ground state.", "The gap in r²SCAN is typically 20 to 30% too narrow, by our tests."], "caution": "Some of these results are doubtful; see the notes after them.", "structure": {"cell": {"a": 4.431, "b": 5.401, "c": 3.379}, "sites": [["Fe", "2a", 0, 0, 0], ["S", "4g", 0.201, 0.3778, 0]], "relaxed_in": "r²SCAN", "starting_structure": "a measured one from the Crystallography Open Database", "slab": {"atoms": 36, "thickness_A": 26.6, "surface_cell": {"a": 3.38, "b": 5.4, "gamma": 90.0}}}, "values": {"surface_energy_J_per_m2": 1.77, "ionisation_energy_eV": 5.88, "electron_affinity_eV": 4.54, "ionisation_energy_hse06_eV": 6.38, "electron_affinity_hse06_eV": 4.15, "work_function_eV": 5.7, "gap_at_face_eV": 0.0, "tensile_surface_stress_averaged_over_directions_N_per_m": 1.2, "outer_atoms_move_out_from_slab_middle_A": {"S": -0.04}}, "ground_state": {"method": "r²SCAN", "program": "dft", "energy_above_hull_meV_per_atom": 0, "magnetic_order": "none"}, "notes_on_the_results": {"notes": ["The face has states of its own at the Fermi level. Moments or a larger reconstruction could open a gap and lower the energy.", "The band edges in HSE06 rest on its gap for the crystal, of 2.24 eV. If this gap lies between the filled and the empty d levels of Fe, HSE06 may overstate it, since in pyrite it sets such levels over 1 eV farther apart than GW does (Zhang and Jiang, 2021, Front. Chem. 9, 747972).", "HSE06 was run on a mesh that is coarse for a slab with no gap, so its band edges are less sure."]}, "run_times": {"this_property": ["The learned potential PET-OMat, first guess at the structure, which DFT may not use (6 atoms): 12 s on 4 vCPUs (AMD EPYC).", "The learned potential PET-OMat, screening and relaxations of candidate slabs, 3 runs (at most 128 atoms): from 23 s (1 face) to 3.1 min (13 faces) on 16 vCPUs (AMD EPYC), summing to 4.1 min.", "r²SCAN relaxation in a fixed cell, 6 runs (cell with vacuum): from 15 s (24 atoms, 35 k-points, 4 steps) to 56 s (24 atoms, 77 k-points, 5 steps) on 16 vCPUs, summing to 2.7 min.", "r²SCAN relaxation in a fixed cell (18 atoms, 20 k-points, cell with vacuum, 5 steps): 24 s on 4 vCPUs (AMD EPYC).", "r²SCAN single point, 4 runs (cell with vacuum): from 14 s (30 atoms, 36 k-points) to 61 s (36 atoms, 160 k-points) on 16 vCPUs (AMD EPYC), summing to 2.3 min.", "r²SCAN single point, 8 runs: from 10 s (6 atoms, 468 k-points) to 2.1 min (24 atoms, 63 k-points, cell with vacuum) on 4 vCPUs (AMD EPYC), summing to 4.3 min.", "r²SCAN single point with band energies, 2 runs (cell with vacuum): 30 s (24 atoms, 63 k-points, bands at 44 k-points) and 48 s (42 atoms, 36 k-points, bands at 28 k-points) on 16 vCPUs (AMD EPYC).", "r²SCAN single point with band energies, 2 runs (6 atoms, bands at 1 k-point): 5 s (108 k-points) and 6 s (250 k-points) on 4 vCPUs (AMD EPYC).", "HSE06 single point with band energies (6 atoms, 250 k-points, bands at 10 k-points): 19 s on 16 vCPUs (AMD EPYC).", "HSE06 single point, 3 runs (cell with vacuum): from 2.0 min (18 atoms, 20 k-points) to 14 min (24 atoms, 24 k-points) on 16 vCPUs (AMD EPYC), summing to 19 min.", "Together these used 8.3 vCPU-hours.", "These runs were for 3 cuts of its faces together."]}}